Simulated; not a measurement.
{"material": "amorphous Al₅₇Si₂₆B₁₇ oxide", "family": "silicate glasses and oxynitrides", "design": {"base": "Al", "second": "B", "second_percent": 17, "third": "Si", "third_percent": 26, "fourth": null, "fourth_percent": 0, "nitrogen": 0}, "nominal_atomic_percent": {"Al": 21.67, "B": 6.46, "O": 61.98, "Si": 9.89}, "method": "One cell of this glass, which learned potentials quenched from the melt and DFT then relaxed. One cell's values scatter about the glass's. Springs kept the hot anions from pairing. So fast a quench leaves more disorder than a real glass has, and the composition may really crystallise or unmix. VASP then calculated the cells in r²SCAN+rVV10 at one k-point, without spin. A cell counts as relaxed if no force is over 0.15 eV/Å. A learned potential proposes how the ions follow a strain or a field, and directions in which it slides are pinned. That can leave one cell's modulus a fifth too high. The moduli are Voigt's averages, an upper bound. Neighbours are counted within 1.32 times the cation's usual distance to its three nearest anions, and their means are over the cations. The mean bond length averages each kind of bond's median. The formation energy is from the elements' crystals and molecules, whose runs had their own cutoff and k-meshes, with no correction. The electrons' responses are plain r²SCAN's. The spectrum is of independent electrons on a finer mesh, with the empty bands raised by HSE06's shift. Tauc's line is fitted where α is 30,000 to 200,000 per cm, and no gap is given where it ends well below the cells' lowest transitions. The index is at 633 nm, from ε∞ in a finite field, with that spectrum's dispersion.", "check_against_measurements": {"summary": "Against measurements on dense films and bulk glasses of oxides and oxynitrides, this method's mean error, and its root-mean-square error in a change, were: density 1% low and 5% (45 cases); Young's modulus 18% low and 21% (29 cases); index 1% high and 3% (34 cases); dielectric constant κ 3% low and 37% (76 cases); Tauc gap 13% low and 23% (31 cases, and 1 with no value). Over amorphous materials of all sorts, they were 1% high and 2% for 50 bond lengths, and 1% high and 13% for 53 coordination numbers. No formation energy or thermal conductivity was compared.", "properties": {"density": {"bar": "met", "least_change_taken_as_resolved": "12%"}, "Young's modulus": {"bar": "missed, with an error in a change of 21% (23% among films), against a bar of 11% and 64% for predicting no change", "least_change_taken_as_resolved": "26%"}, "refractive index": {"bar": "missed, with an error in a change of 4.1% among films, against a bar of 3.5% and 19% for predicting no change", "least_change_taken_as_resolved": "7%"}, "dielectric constant κ": {"bar": "missed, with an error in a change of 37% (45% among films), against a bar of 15% and 90% for predicting no change", "least_change_taken_as_resolved": "57%"}, "Tauc gap": {"bar": "missed, with an error in a change of 23%, against a bar of 9% and 39% for predicting no change", "least_change_taken_as_resolved": "26%"}, "mean bond length": {"bar": "missed, with an error in a change of 2.7% among films, against a bar of 2% and 22% for predicting no change", "least_change_taken_as_resolved": "4%"}, "mean coordination number": {"bar": "missed, with an error in a change of 13% (15% among films), against a bar of 10% and 69% for predicting no change", "least_change_taken_as_resolved": "17%"}}}, "atoms_in_the_cell": {"Al": 22, "B": 6, "O": 62, "Si": 10}, "density_g_per_cm3": 2.642, "youngs_modulus_gpa": 88.014, "mean_coordination": 4.053, "mean_bond_length_angstrom": 1.699, "formation_energy_ev_per_atom": -3.025, "static_dielectric_constant": 5.829, "refractive_index": 1.574, "tauc_gap_ev": 6.418, "bulk_modulus_gpa": 61.25, "shear_modulus_gpa": 34.912, "electronic_dielectric_constant": 2.447, "hse06_gap_between_levels_at_gamma_ev": 5.539, "failures": [], "structure_from_the_learned_potential": {"cubic_cell_side_angstrom": 10.687, "positions_angstrom": {"Al": [[5.485, 1.475, 8.184], [9.056, 3.36, 5.608], [4.367, 1.453, 3.687], [8.898, 6.011, 9.708], [5.821, 6.446, 10.0], [9.659, 1.715, 3.095], [1.443, 3.052, 4.38], [3.805, 3.761, 6.01], [0.808, 10.161, 8.385], [0.933, 2.781, 7.485], [6.427, 2.623, 5.645], [8.315, 3.39, 8.369], [8.965, 8.494, 7.649], [1.405, 5.655, 9.25], [0.095, 9.497, 5.47], [1.637, 3.255, 10.442], [9.475, 6.88, 4.653], [5.827, 10.25, 5.832], [3.31, 8.452, 9.544], [7.548, 0.434, 10.261], [7.178, 3.254, 2.681], [5.53, 8.884, 3.394]], "B": [[8.199, 5.737, 2.542], [5.532, 3.952, 8.419], [5.481, 1.325, 1.544], [3.351, 5.823, 0.05], [2.746, 1.324, 9.009], [9.089, 5.827, 6.794]], "O": [[9.39, 5.645, 1.779], [7.319, 8.479, 8.035], [9.887, 2.832, 7.21], [0.89, 0.135, 4.755], [6.371, 1.075, 0.644], [5.667, 2.284, 2.544], [7.453, 6.608, 10.379], [2.643, 1.895, 10.212], [1.243, 8.306, 5.807], [10.677, 5.916, 10.335], [2.144, 8.885, 8.214], [7.19, 4.877, 2.234], [8.685, 1.751, 9.836], [9.545, 8.754, 4.431], [5.094, 8.145, 9.376], [1.273, 3.9, 8.786], [0.4, 1.095, 2.359], [2.047, 3.199, 6.089], [7.182, 9.176, 2.995], [8.388, 9.739, 0.066], [8.674, 4.133, 10.049], [9.274, 5.113, 5.662], [4.44, 5.234, 5.425], [8.631, 2.544, 1.786], [4.648, 3.348, 7.52], [2.512, 4.737, 0.058], [6.357, 0.017, 8.984], [2.552, 1.704, 3.713], [6.395, 2.924, 8.908], [2.313, 9.962, 2.58], [10.344, 2.808, 4.388], [5.016, 9.479, 7.141], [8.821, 5.331, 8.021], [3.466, 7.239, 6.603], [7.447, 9.693, 5.553], [7.649, 2.919, 4.355], [1.193, 6.433, 7.714], [2.009, 4.41, 3.539], [0.183, 9.969, 9.952], [10.216, 8.081, 1.063], [0.339, 6.359, 4.193], [6.114, 1.161, 6.556], [10.19, 9.766, 7.182], [3.859, 0.939, 8.419], [8.743, 0.47, 3.795], [5.561, 5.229, 8.734], [7.577, 3.366, 6.731], [4.263, 0.702, 1.828], [1.492, 1.151, 8.202], [4.584, 5.974, 0.474], [5.237, 7.779, 4.691], [0.113, 2.996, 0.477], [9.185, 7.177, 6.485], [5.018, 10.551, 4.264], [1.379, 6.372, 1.869], [8.158, 6.542, 3.605], [3.099, 9.694, 0.011], [2.947, 6.83, 3.967], [4.583, 8.766, 1.967], [4.76, 2.661, 4.954], [2.715, 6.813, 9.909], [9.544, 7.858, 9.209]], "Si": [[1.498, 0.445, 3.304], [4.075, 6.775, 5.145], [9.738, 8.951, 10.464], [1.98, 7.65, 7.024], [5.96, 9.173, 8.379], [3.542, 9.866, 1.524], [1.679, 5.99, 3.445], [9.242, 2.876, 0.241], [10.615, 6.522, 1.202], [8.184, 9.696, 4.115]]}}, "structure_relaxed_by_dft": {"cubic_cell_side_angstrom": 10.667, "positions_angstrom": {"Al": [[5.481, 1.476, 8.167], [9.039, 3.348, 5.597], [4.352, 1.45, 3.679], [8.878, 6.0, 9.696], [5.819, 6.453, 10.007], [9.638, 1.716, 3.083], [1.441, 3.044, 4.376], [3.8, 3.741, 6.016], [0.807, 10.146, 8.365], [0.934, 2.772, 7.477], [6.419, 2.621, 5.625], [8.299, 3.374, 8.353], [8.945, 8.482, 7.634], [1.397, 5.646, 9.224], [0.086, 9.482, 5.455], [1.647, 3.251, 10.434], [9.457, 6.858, 4.645], [5.818, 10.232, 5.815], [3.297, 8.435, 9.527], [7.528, 0.435, 10.245], [7.157, 3.24, 2.668], [5.525, 8.858, 3.375]], "B": [[8.175, 5.73, 2.531], [5.523, 3.952, 8.427], [5.452, 1.33, 1.529], [3.348, 5.813, 0.063], [2.755, 1.31, 9.002], [9.072, 5.818, 6.78]], "O": [[9.38, 5.633, 1.78], [7.299, 8.441, 8.016], [9.869, 2.827, 7.199], [0.87, 0.15, 4.749], [6.339, 1.088, 0.622], [5.645, 2.279, 2.542], [7.45, 6.609, 10.397], [2.646, 1.886, 10.202], [1.252, 8.309, 5.785], [10.658, 5.91, 10.313], [2.132, 8.868, 8.2], [7.171, 4.862, 2.213], [8.669, 1.746, 9.813], [9.531, 8.731, 4.408], [5.079, 8.136, 9.367], [1.287, 3.893, 8.771], [0.392, 1.089, 2.339], [2.042, 3.19, 6.084], [7.175, 9.144, 2.964], [8.359, 9.719, 0.082], [8.659, 4.129, 10.028], [9.259, 5.104, 5.644], [4.444, 5.214, 5.438], [8.611, 2.539, 1.779], [4.625, 3.338, 7.536], [2.521, 4.721, 0.079], [6.358, 0.014, 8.954], [2.542, 1.699, 3.705], [6.398, 2.919, 8.896], [2.302, 9.927, 2.588], [10.325, 2.804, 4.376], [5.003, 9.459, 7.12], [8.801, 5.325, 8.009], [3.468, 7.228, 6.601], [7.435, 9.668, 5.531], [7.64, 2.912, 4.338], [1.182, 6.42, 7.687], [2.01, 4.397, 3.529], [0.172, 9.969, 9.931], [10.207, 8.073, 1.065], [0.343, 6.354, 4.179], [6.114, 1.161, 6.54], [10.162, 9.751, 7.166], [3.868, 0.914, 8.417], [8.719, 0.469, 3.771], [5.556, 5.23, 8.749], [7.557, 3.374, 6.713], [4.235, 0.701, 1.82], [1.495, 1.148, 8.183], [4.578, 5.991, 0.495], [5.243, 7.765, 4.685], [0.118, 3.001, 0.48], [9.174, 7.171, 6.471], [5.018, 10.529, 4.245], [1.394, 6.368, 1.862], [8.132, 6.532, 3.599], [3.068, 9.68, 0.004], [2.954, 6.813, 3.973], [4.575, 8.749, 1.95], [4.746, 2.649, 4.952], [2.705, 6.796, 9.883], [9.528, 7.847, 9.192]], "Si": [[1.485, 0.441, 3.295], [4.086, 6.756, 5.148], [9.716, 8.941, 10.449], [1.976, 7.641, 7.005], [5.947, 9.152, 8.361], [3.522, 9.846, 1.517], [1.687, 5.979, 3.437], [9.228, 2.873, 0.239], [10.604, 6.512, 1.202], [8.172, 9.669, 4.087]]}}, "run_times": ["melt and quench on the learned potential PET-MAD-S 1.6 (with VASP's single points, to correct its pressure), 4 runs (97 to 100 atoms): 5,065 to 5,860 s each on 4 vCPUs (AMD EPYC).", "r²SCAN+rVV10 relaxation in VASP, 6 runs (97 to 100 atoms): 258 to 508 s each on 16 vCPUs (AMD EPYC, Intel Xeon).", "r²SCAN response to a field in VASP, 4 runs (97 to 100 atoms): 470 to 639 s each on 16 vCPUs (AMD EPYC, Intel Xeon).", "r²SCAN+rVV10 force constants in VASP, 4 runs (97 to 100 atoms): 321 to 713 s each on 16 vCPUs (AMD EPYC, Intel Xeon).", "r²SCAN+rVV10 elastic constants in VASP, 6 runs (97 to 100 atoms): 513 to 1,744 s each on 16 vCPUs (AMD EPYC, Intel Xeon).", "HSE06 levels in VASP, 4 runs (97 to 100 atoms): 80 to 131 s each on 16 vCPUs (Intel Xeon).", "r²SCAN optical spectrum in VASP, 4 runs (97 to 100 atoms): 368 to 590 s each on 16 vCPUs (AMD EPYC).", "melt and quench on the learned potential PET-MAD-S 1.6, 2 runs (100 atoms): 4,096 to 7,008 s each on 4 vCPUs (AMD EPYC)."]}